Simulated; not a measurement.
{"formula": "YNbO4", "space_group": "I4_1/a", "property": "core-level binding energy in X-ray photoemission", "of": {"line": "O 1s"}, "method": {"name": "HSE06 without the valence electrons' spin–orbit coupling, with a core electron taken out of one atom in a supercell of 96 atoms, and the valence electrons relaxed (ΔSCF)", "program": "dft", "known_error": "In our tests without moments, this calculation in HSE06 missed 25 measured lines of B to Ti by 0.45 eV on average, mostly on the low side."}, "notes": ["The hole leaves the supercell charged. The DFT code adds 0.44 eV for its periodic images, with the electrons' permittivity of 4.2 to 4.5 that it gives in r²SCAN.", "Counted from the valence band's top, an energy tells as much of that top as of the atom's charge, and a spectrum that is counted from the Fermi level would lie higher.", "The energies are the calculation's own, with no measured line to set their scale. In the supercell, the DFT code's search for a lower state of the electrons was off. Satellites, vibrations and surfaces are left out.", "The remaining notes are on the crystal's structure and ground state.", "A measured crystal that otherwise matches it is reported with a distortion to a lower symmetry, which the calculated one lacks.", "In a wide-gap oxide of Ti, V, Nb, Ta, Mo or W, the gap in r²SCAN is typically 0 to 15% below the measured edge of absorption, by our tests."], "structure": {"origin_choice": 2, "cell": {"a": 5.198, "c": 10.983}, "sites": [["Y", "4a", 0, 0.25, 0.125], ["Nb", "4b", 0, 0.25, 0.625], ["O", "16f", 0.1774, 0, 0.2853]], "relaxed_in": "r²SCAN", "starting_structure": "a calculated one from the Materials Project"}, "values": {"binding_energy_from_the_valence_band_top_eV": 526.42, "counted_from": "the valence band's top"}, "ground_state": {"method": "r²SCAN", "program": "dft", "energy_above_hull_meV_per_atom": 0, "magnetic_order": "none"}, "notes_on_the_results": {"notes": ["The same calculation in plain r²SCAN gives 527.81 eV. Part of that difference is the core's own, and alike in all of the element's crystals."]}, "run_times": {"this_property": ["HSE06 single point (12 atoms, 72 k-points): 9 s on 16 vCPUs (AMD EPYC).", "r²SCAN DFPT permittivity and Born charges with their ground state (12 atoms, 75 k-points, 75-point k-mesh for the density and further k-points of its own for the field's response): 4 s on 16 vCPUs (AMD EPYC).", "pydefect, image-charge correction: 2 s on 4 vCPUs (Intel Xeon).", "HSE06 ΔSCF core-level binding energy from a ground state and a spin-polarised core-hole run (96 atoms, 9 k-points): 42 min on 32 vCPUs (AMD EPYC).", "r²SCAN single point (12 atoms, 72 k-points): 3 s on 4 vCPUs (AMD EPYC).", "r²SCAN ΔSCF core-level binding energy from a ground state and a spin-polarised core-hole run (96 atoms, 9 k-points): 2.2 min on 16 vCPUs (AMD EPYC).", "Together these used 23 vCPU-hours."]}}